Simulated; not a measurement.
{"material": "amorphous SiO₂/largely crystalline HfO₂ with an oxide layer of 75% P and 25% Zr", "family": "dipole layers between amorphous silica and largely crystalline hafnia", "design": {"dopant": "Zr", "codopant": "P", "share": 75}, "added_cations_1e14_per_cm2": {"P": 5.44, "Zr": 1.81}, "method": "Learned potentials made this structure. NEP89 quenched the two films, and PET-MAD relaxed them, and then, with every mass set to 25 u, melted the middle of the stack at 5000 K, held it at 3200 K for 4.5 ps, cooled it to 1400 K in 9 ps and then to 100 K, and relaxed it. r²SCAN at 500 eV (PAW, Γ point, dipole correction) then relaxed it for up to 12 steps, towards 0.12 eV/Å. Atoms tagged 0 stayed where the potentials put them, and those tagged 2 moved as one body. The undoped stacks' and crystalline oxides' values were calculated beforehand in the DFT code, with the same PAW files. A threshold shift is the vacuum step of a blank, which is the same stack with a layer of HfO₂, less this stack's. In trials with P alone, no chain of bonds joined the silica to the hafnia in 3 of 16 cells. The shift of such a cell is that of two separate faces with the oxide between them, and not of a bonded gate stack.", "check_against_measurements": "This method missed its check: for six elements, differences between mean shifts were 0.32 V off, where 0.25 was allowed and predicting no change gives 0.44. That supports a large change's direction, and not its size. The other quantities are unchecked. No measured shift was compared for P. No measured shift was compared for Zr.", "limits": "There is no silicon channel, gate metal or fixed charge, and the layer was put at the interface by hand. The potentials have no explicit long-range electrostatics. PET-MAD's energies favour large dipoles more than r²SCAN's do, so it probably exaggerates differences between layers. The slab's free faces can set its gap. The melt's height is fixed by an assumed volume for each oxide, which the added thickness mostly repeats.", "note": "This is one small glass. Its step scatters from glass to glass by 0.6 to 1.2 V, depending on the layer, so only the mean of many is a prediction. A state's shares are as the DFT code divides it among the atoms, and another division would give other shares.", "zero_of_the_shifts": "The blank only adds HfO₂ to HfO₂, which should shift nothing, yet its vacuum step lies 0.26 ± 0.05 V from that of the stack with no layer, for an unknown cause. So the zero of these shifts is unsure by about that much, and those from the blank were mostly more negative than the measured ones.", "threshold_shift_of_all_cells_V": {"mean": -0.471, "standard_error": 0.108, "cells": 128, "mean_from_the_stack_with_no_layer": -0.206}, "r2SCAN": {"vacuum_step_hafnia_less_silica_eV": -1.697, "slab_gap_eV": 4.289, "highest_filled_state_shares": {"Si": 0.0, "O": 0.93, "Hf": 0.01, "P": 0.05, "Zr": 0.0}, "lowest_empty_state_shares": {"Si": 0.0, "O": 0.4, "Hf": 0.58, "P": 0.01, "Zr": 0.01}, "threshold_shift_V": 0.171, "largest_force_left_eV_per_angstrom": 0.089, "dopants": {"P": {"effective_coordination_number": 3.78, "oxygen_bond_angstrom": 1.536, "share_of_its_oxygens_on_Si": 0.09, "share_of_its_oxygens_on_Hf": 0.61}, "Zr": {"effective_coordination_number": 5.15, "oxygen_bond_angstrom": 2.046, "share_of_its_oxygens_on_Si": 0.0, "share_of_its_oxygens_on_Hf": 0.73}}, "Si_O_Si_bridges": 47, "oxygens_on_one_Si": 2, "O_O_bonds": 0}, "structure_from_the_learned_potentials": {"cell_angstrom": [10.5, 10.5, 30.0], "elements": "Si Si O O Si O Si O Si Si O O O O O O Si O O Si O O Si O O O O O Si O O O O Si O O Si Si O O Si O Si Si O O Si Si O O O O O O Si O O O O O O O Si O O Si O Si Si O O Si O O O Hf Hf O Hf Hf O Hf Hf O O O O O O Hf O O O O O O O O O Hf Hf O O O Hf Hf O O O Hf O O O O Hf O Hf O O Hf Hf O Hf Hf Hf Hf O O O O O Hf O Hf O O O O O Hf O O O Hf P O Zr O O O O O O P O O Zr O O P P O O O O O P P O O O", "tags": "101011110001111000100001101100000001100111100011101010011100011000010001112212221112122122111221222121121112122221211122121121211122221121211122111111111111111111111111111", "positions_angstrom": [[0.781, 4.22, 11.724], [3.743, 7.962, 6.103], [9.809, 7.924, 12.66], [6.683, 7.696, 7.998], [9.261, 6.578, 11.9], [1.264, 7.722, 9.47], [6.597, 9.474, 11.837], [2.711, 5.607, 9.118], [7.82, 4.75, 7.156], [2.595, 2.684, 7.432], [5.491, 1.182, 6.269], [2.228, 1.045, 12.254], [4.984, 5.573, 12.489], [4.429, 0.51, 13.179], [5.856, 9.919, 10.472], [7.615, 5.301, 8.674], [2.109, 6.927, 8.412], [10.08, 1.79, 8.268], [6.103, 6.709, 10.391], [6.416, 6.373, 8.882], [4.412, 10.348, 8.231], [3.906, 3.559, 7.751], [4.159, 0.345, 6.695], [8.126, 9.387, 11.457], [5.95, 8.125, 12.469], [9.396, 4.462, 6.992], [4.098, 3.012, 12.586], [4.251, 1.322, 10.566], [6.806, 7.455, 6.386], [1.114, 6.364, 7.28], [6.284, 1.548, 8.766], [2.072, 2.208, 8.868], [2.573, 7.153, 5.25], [4.028, 4.717, 8.872], [5.128, 5.672, 8.219], [0.46, 3.809, 10.15], [10.179, 8.063, 9.5], [6.64, 1.864, 7.2], [7.368, 5.939, 6.13], [2.331, 4.76, 11.904], [0.655, 1.345, 12.162], [10.264, 5.364, 12.201], [9.666, 9.374, 11.922], [9.496, 8.738, 6.458], [3.752, 9.564, 5.803], [1.523, 3.654, 6.759], [3.748, 1.511, 12.1], [0.558, 2.329, 9.439], [4.444, 4.2, 10.333], [0.493, 5.216, 5.063], [7.729, 6.17, 12.34], [6.892, 3.44, 6.923], [0.481, 2.891, 12.642], [9.544, 8.254, 8.019], [1.056, 6.641, 5.688], [9.328, 6.922, 10.292], [10.317, 9.356, 10.44], [0.238, 1.315, 10.614], [3.296, 7.754, 7.667], [2.926, 1.389, 6.542], [8.011, 1.134, 6.803], [10.259, 0.127, 12.776], [3.94, 4.451, 11.861], [10.473, 7.84, 5.506], [5.292, 7.533, 5.77], [9.605, 1.288, 6.774], [10.063, 10.273, 6.393], [5.202, 0.542, 9.499], [0.107, 3.94, 6.055], [7.954, 8.522, 5.916], [10.096, 2.412, 5.666], [6.185, 6.584, 11.992], [8.199, 7.545, 19.226], [5.783, 5.896, 21.231], [1.884, 4.033, 23.12], [8.604, 0.532, 24.502], [6.911, 2.318, 19.453], [4.603, 7.538, 22.927], [3.357, 0.534, 24.512], [6.018, 2.283, 23.402], [3.232, 5.947, 21.181], [1.903, 5.878, 19.693], [1.734, 9.403, 19.55], [9.855, 4.036, 22.916], [5.926, 4.017, 19.608], [9.854, 0.535, 22.92], [4.653, 2.287, 24.878], [5.731, 9.312, 21.257], [4.603, 0.538, 22.924], [0.771, 5.784, 23.402], [0.436, 2.144, 21.292], [5.989, 5.669, 17.497], [3.247, 2.447, 20.72], [9.852, 7.535, 22.917], [1.884, 7.536, 23.122], [0.418, 7.448, 19.084], [9.902, 2.286, 24.876], [7.462, 9.285, 24.926], [7.461, 5.78, 24.931], [6.988, 9.189, 19.559], [6.018, 9.284, 23.404], [8.444, 2.355, 20.777], [10.088, 2.991, 18.702], [2.211, 2.284, 24.937], [9.505, 7.468, 20.791], [9.59, 0.525, 20.834], [3.552, 1.167, 15.943], [2.212, 9.285, 24.936], [0.442, 9.16, 21.185], [3.356, 7.534, 24.514], [7.133, 0.534, 23.11], [4.603, 4.041, 22.926], [1.883, 0.534, 23.124], [3.184, 9.278, 21.02], [0.771, 2.284, 23.405], [2.932, 0.504, 19.268], [6.916, 5.856, 19.34], [5.721, 2.204, 21.269], [9.903, 9.28, 24.876], [8.607, 7.53, 24.503], [9.84, 3.98, 20.791], [7.46, 2.282, 24.925], [4.341, 0.604, 20.777], [4.438, 7.619, 20.866], [0.77, 9.283, 23.405], [4.386, 4.132, 20.832], [7.134, 4.034, 23.112], [2.001, 9.051, 17.458], [10.098, 7.389, 16.536], [7.185, 9.706, 17.393], [7.13, 7.532, 23.118], [3.356, 4.034, 24.513], [9.902, 5.781, 24.873], [8.606, 4.031, 24.501], [8.511, 5.543, 20.74], [3.586, 4.856, 18.951], [4.653, 5.785, 24.888], [5.78, 0.526, 19.298], [2.21, 5.785, 24.933], [5.434, 0.506, 16.83], [0.458, 5.963, 21.262], [1.583, 5.957, 17.564], [4.655, 9.286, 24.882], [6.016, 5.782, 23.409], [0.201, 6.642, 17.612], [7.27, 1.61, 17.38], [1.632, 2.141, 19.348], [0.436, 0.439, 19.336], [3.667, 7.282, 16.506], [9.472, 0.333, 16.703], [3.176, 7.669, 19.01], [9.809, 5.45, 18.248], [6.752, 0.064, 13.062], [3.504, 2.484, 16.694], [4.489, 9.359, 17.636], [3.736, 3.798, 15.904], [4.174, 5.386, 17.12], [4.729, 2.341, 17.66], [7.959, 4.005, 18.45], [5.658, 0.364, 14.125], [8.253, 0.372, 17.478], [9.466, 3.782, 16.286], [8.413, 9.287, 21.048], [5.739, 7.59, 19.341], [2.196, 2.661, 17.477], [6.031, 1.543, 14.991], [9.346, 3.945, 17.718], [3.354, 8.368, 17.514], [1.263, 4.08, 19.984], [8.38, 0.377, 19.094], [5.408, 9.738, 15.109]]}, "structure_after_r2SCAN": {"cell_angstrom": [10.5, 10.5, 30.0], "elements": "Si Si O O Si O Si O Si Si O O O O O O Si O O Si O O Si O O O O O Si O O O O Si O O Si Si O O Si O Si Si O O Si Si O O O O O O Si O O O O O O O Si O O Si O Si Si O O Si O O O Hf Hf O Hf Hf O Hf Hf O O O O O O Hf O O O O O O O O O Hf Hf O O O Hf Hf O O O Hf O O O O Hf O Hf O O Hf Hf O Hf Hf Hf Hf O O O O O Hf O Hf O O O O O Hf O O O Hf P O Zr O O O O O O P O O Zr O O P P O O O O O P P O O O", "tags": "101011110001111000100001101100000001100111100011101010011100011000010001112212221112122122111221222121121112122221211122121121211122221121211122111111111111111111111111111", "positions_angstrom": [[0.778, 4.231, 11.72], [3.743, 7.962, 6.103], [9.811, 7.923, 12.661], [6.683, 7.696, 7.998], [9.248, 6.584, 11.902], [1.25, 7.731, 9.465], [6.54, 9.486, 11.929], [2.712, 5.611, 9.121], [7.82, 4.75, 7.156], [2.595, 2.684, 7.432], [5.491, 1.182, 6.269], [2.184, 1.086, 12.102], [4.97, 5.57, 12.463], [4.271, 0.52, 13.191], [5.862, 9.943, 10.528], [7.615, 5.301, 8.674], [2.109, 6.927, 8.412], [10.08, 1.79, 8.268], [6.11, 6.716, 10.39], [6.416, 6.373, 8.882], [4.412, 10.348, 8.231], [3.906, 3.559, 7.751], [4.159, 0.345, 6.695], [8.088, 9.487, 11.631], [5.903, 8.102, 12.484], [9.396, 4.462, 6.992], [4.08, 3.013, 12.582], [4.27, 1.339, 10.552], [6.806, 7.455, 6.386], [1.114, 6.364, 7.28], [6.284, 1.548, 8.766], [2.072, 2.208, 8.868], [2.573, 7.153, 5.25], [4.028, 4.717, 8.872], [5.128, 5.672, 8.219], [0.479, 3.818, 10.148], [10.162, 8.066, 9.505], [6.64, 1.864, 7.2], [7.368, 5.939, 6.13], [2.325, 4.77, 11.903], [0.611, 1.372, 12.142], [10.257, 5.372, 12.194], [9.65, 9.388, 11.96], [9.496, 8.738, 6.458], [3.752, 9.564, 5.803], [1.523, 3.654, 6.759], [3.708, 1.532, 12.055], [0.55, 2.335, 9.438], [4.436, 4.184, 10.328], [0.493, 5.216, 5.063], [7.72, 6.183, 12.345], [6.892, 3.44, 6.923], [0.472, 2.912, 12.652], [9.544, 8.254, 8.019], [1.056, 6.641, 5.688], [9.3, 6.931, 10.296], [10.237, 9.361, 10.451], [0.133, 1.35, 10.613], [3.296, 7.754, 7.667], [2.926, 1.389, 6.542], [8.011, 1.134, 6.803], [10.288, 0.13, 12.798], [3.929, 4.45, 11.848], [10.473, 7.84, 5.506], [5.292, 7.533, 5.77], [9.605, 1.288, 6.774], [10.063, 10.273, 6.393], [5.215, 0.535, 9.503], [0.107, 3.94, 6.055], [7.954, 8.522, 5.916], [10.096, 2.412, 5.666], [6.177, 6.578, 11.987], [7.732, 7.876, 19.42], [5.299, 6.224, 21.416], [1.378, 4.37, 23.307], [8.098, 0.869, 24.689], [6.427, 2.646, 19.602], [4.097, 7.874, 23.114], [2.851, 0.871, 24.698], [5.512, 2.62, 23.588], [2.749, 6.283, 21.354], [1.419, 6.198, 19.885], [1.27, 9.742, 19.734], [9.349, 4.373, 23.103], [5.458, 4.346, 19.792], [9.348, 0.872, 23.107], [4.147, 2.624, 25.065], [5.245, 9.645, 21.451], [4.097, 0.874, 23.111], [0.265, 6.121, 23.589], [-0.052, 2.483, 21.477], [5.482, 5.993, 17.716], [2.776, 2.784, 20.892], [9.346, 7.872, 23.104], [1.378, 7.873, 23.309], [-0.05, 7.791, 19.262], [9.396, 2.623, 25.063], [6.956, 9.622, 25.113], [6.955, 6.117, 25.118], [6.517, 9.527, 19.75], [5.512, 9.621, 23.591], [7.965, 2.691, 20.923], [9.642, 3.303, 18.84], [1.705, 2.621, 25.124], [9.027, 7.809, 20.98], [9.12, 0.865, 21.012], [3.202, 1.51, 16.015], [1.706, 9.622, 25.123], [-0.039, 9.496, 21.368], [2.85, 7.871, 24.7], [6.627, 0.871, 23.297], [4.097, 4.378, 23.113], [1.377, 0.871, 23.31], [2.699, 9.592, 21.208], [0.264, 2.62, 23.592], [2.473, 0.833, 19.466], [6.435, 6.19, 19.535], [5.238, 2.54, 21.45], [9.396, 9.617, 25.063], [8.101, 7.867, 24.69], [9.353, 4.312, 20.968], [6.954, 2.618, 25.112], [3.874, 0.936, 20.962], [3.96, 7.952, 21.05], [0.264, 9.62, 23.592], [3.912, 4.463, 21.009], [6.628, 4.371, 23.298], [1.548, 9.403, 17.637], [9.613, 7.708, 16.726], [6.758, 10.018, 17.56], [6.624, 7.869, 23.305], [2.85, 4.371, 24.7], [9.396, 6.118, 25.06], [8.1, 4.368, 24.688], [8.036, 5.881, 20.936], [3.095, 5.157, 19.131], [4.147, 6.122, 25.075], [5.333, 0.841, 19.512], [1.704, 6.122, 25.12], [5.044, 0.782, 16.891], [-0.021, 6.3, 21.448], [1.135, 6.315, 17.734], [4.149, 9.623, 25.069], [5.51, 6.118, 23.596], [-0.257, 6.981, 17.798], [6.838, 1.918, 17.54], [1.174, 2.475, 19.51], [-0.02, 0.781, 19.531], [3.21, 7.648, 16.671], [9.057, 0.645, 16.91], [2.733, 8.006, 19.169], [9.391, 5.771, 18.464], [6.571, -0.022, 13.253], [3.111, 2.774, 16.853], [4.036, 9.722, 17.795], [3.312, 4.119, 16.114], [3.673, 5.744, 17.306], [4.331, 2.591, 17.813], [7.519, 4.345, 18.642], [5.419, 0.36, 14.22], [7.824, 0.686, 17.662], [8.999, 4.174, 16.459], [7.929, 9.63, 21.243], [5.273, 7.93, 19.536], [1.795, 2.895, 17.632], [5.79, 1.583, 15.04], [8.896, 4.286, 17.896], [2.902, 8.727, 17.685], [0.784, 4.403, 20.171], [7.937, 0.688, 19.27], [5.007, 9.842, 15.261]]}, "run_times": ["melt and quench of 2 cells with the learned potential PET-MAD, 64 runs (171 atoms): 2,041 to 5,690 s each on 4 vCPUs (AMD EPYC, Intel Xeon).", "r²SCAN relaxation, 128 runs (171 atoms): 149 to 889 s each on 16 vCPUs (AMD EPYC, Intel Xeon).", "HSE06 single point, 4 runs (171 atoms): 454 to 640 s each on 16 vCPUs (AMD EPYC, Intel Xeon)."]}